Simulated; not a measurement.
{"formula": "Au2VBr6", "space_group": "C2/c", "property": "relaxed structure and formation energy", "method": {"name": "r²SCAN+U+rVV10 (U = 1 eV on V)", "program": "our DFT code", "known_error": "On oxides and halides with a U in our tests, it missed measured formation enthalpies by 0.03 eV per atom and volumes by 2% on average. Its competing phases and elements may have used any of our builds. Put on one zero, their energies agreed within 0.13 meV per atom in nine of ten, but about one magnetic run in fifty ended in another state."}, "notes": ["DFT took every step of the relaxation. No distortion of lower symmetry was looked for, except any that an order of spins or orbitals brings, so the crystal may be unstable against one.", "The values with spin–orbit coupling rest on a further run, with no atom moved and the spins started along c. All the others leave it out. In our tests on six compounds, our DFT code and VASP differed by 0.01 eV per atom on average in the coupling's effect on the formation energy.", "The hull is built from a list of measured and predicted phases of these elements, in the same method. Most of those were relaxed by a learned potential and then loosely by DFT, which in a few left the potential's cell as it was.", "The energies of the metals with a U, and of O₂, F₂ and Cl₂, each have a shift that is fitted to measured formation enthalpies.", "The states at the Fermi level are averaged over about 0.1 eV.", "A label such as Br1 counts that element's sites, in the structure's order.", "The formation energy is relative to fcc Au, V's fitted energy and solid Br₂.", "Our list of phases has no other structure of this formula, so none was compared.", "r²SCAN+U+rVV10 can choose the wrong magnetic order, or give one to a crystal that really has none."], "caution": "Some of these results are doubtful; see the notes after them.", "structure": {"cell": {"a": 12.63, "b": 13.094, "c": 6.163, "beta": 92.75}, "sites": [["Au", "8f", 0.1178, 0.0022, 0.3145], ["V", "4e", 0, 0.4158, 0.25], ["Br", "8f", 0.1096, 0.4324, 0.6], ["Br", "8f", 0.1225, 0.3011, 0.1072], ["Br", "8f", 0.1223, 0.1444, 0.5707]], "relaxed_in": "r²SCAN+U+rVV10 (U = 1 eV on V)", "before_relaxation": {"source": "a calculated one from the Alexandria database", "space_group": "C2/c", "cell": {"a": 13.971, "b": 14.856, "c": 6.26, "beta": 94.17}, "sites": [["Au", "8f", 0.1112, 0.0005, 0.282], ["V", "4e", 0, 0.4216, 0.25], ["Br", "8f", 0.0976, 0.4427, 0.5977], ["Br", "8f", 0.1127, 0.3213, 0.1257], ["Br", "8f", 0.1191, 0.1282, 0.5347]]}}, "values": {"formation_energy_eV_per_atom": -0.449, "energy_above_hull_meV_per_atom": 93, "band_gap_eV": 0.0, "states_at_fermi_level_per_eV_per_atom": 0.3, "unenhanced_sommerfeld_coefficient_mJ_per_K2_per_mol_of_atoms": 0.72, "density_g_per_cm3": 6.03, "volume_Å3_per_atom": 28.28, "magnetic_order": "ferromagnetic", "kind_of_order_is_decided_in_this_method": false, "net_moment_μB_per_formula_unit": 1.05, "formation_energy_with_spin_orbit_eV_per_atom": -0.435, "band_gap_with_spin_orbit_eV": 0.0, "states_at_fermi_level_with_spin_orbit_per_eV_per_atom": 0.34, "dimensions_of_bonding": 1, "is_polar": false, "nearest_neighbours_Å": {"V–Br": 2.36, "Au–Br": 2.44}, "neighbours": {"Au": "2 Br at 2.44 Å (177° apart) and 3 Au (1 at 3.04 and 2 at 3.08 Å)", "V": "6 Br (2 at 2.36, 2 at 2.52 and 2 at 2.62 Å) [VBr₆ octahedron, uneven bonds, angles 81 to 101°]", "Br1": "2 V at 2.52 and 2.62 Å (95° apart)", "Br2": "1 V at 2.36 Å", "Br3": "2 Au at 2.44 Å (78° apart)"}, "shortest_distances_of_other_pairs_Å": {"V–V": 3.79}, "lowest_mixture_of_other_formulas": [{"formula": "AuBr3", "space_group": "P2_1/c", "share_of_atoms": 0.444, "formation_energy_eV_per_atom": -0.172, "structure_is_from": "the Materials Project"}, {"formula": "VBr3", "space_group": "P-1", "share_of_atoms": 0.444, "formation_energy_eV_per_atom": -1.048, "structure_is_by_analogy": true}, {"formula": "Au", "share_of_atoms": 0.111}], "energy_above_that_mixture_meV_per_atom": 93}, "notes_on_the_results": {"notes": ["Through its 6 Br, V shares edges with 2 V. That count leaves out Au.", "The strongest bonds, judged by their lengths, form chains, and the shortest contact between those is Br–Br at 3.52 Å.", "The magnetic order is undecided, since the lowest states are too close to rank with confidence.", "Occupations of the d shells' natural orbitals, out of 1 for each spin, with U = 1 eV on V: V, majority 0.98, 0.51, 0.42, 0.36, 0.27 and minority 0.31, 0.29, 0.15, 0.12, 0.09.", "The electrons with a U may settle in several states, and this is the lowest that a search found in this cell.", "The crystal comes out as a metal with its U, which suits insulators: a U favours moments, and an order of charges or orbitals that would open a gap can be missed."]}, "run_times": {"relaxation_and_ground_state": ["The learned potential PET-OMat, first guess at the structure, which DFT may not use (18 atoms): 8 s on 4 vCPUs (Intel Xeon).", "Our DFT code, r²SCAN+U+rVV10 single point, 45 runs: from 7 s (18 atoms, 40 k-points, light settings) to 3.7 min (72 atoms, 12 k-points, spin-polarised, light settings) on 16 vCPUs, summing to 25 min.", "Our DFT code, r²SCAN+U+rVV10 single point, 5 runs (18 atoms, 12 k-points, spin-polarised, light settings): 30 to 51 s each on 4 vCPUs (Intel Xeon), summing to 3.2 min.", "Our DFT code, r²SCAN+U+rVV10 search for the lowest filling of the orbitals, 3 runs (18 atoms, spin-polarised, light settings): from 1.7 min (9 k-points) to 9.0 min (5 k-points) on 4 vCPUs (Intel Xeon), summing to 19 min.", "Our DFT code, r²SCAN+U+rVV10 search for the lowest filling of the orbitals (36 atoms, 4 k-points, spin-polarised, light settings): 4.2 min on 16 vCPUs (Intel Xeon).", "Our DFT code, r²SCAN+U+rVV10 relaxation, 11 runs (spin-polarised): from 38 s (18 atoms, 24 k-points, 8 steps) to 12 min (36 atoms, 96 k-points, 11 steps) on 16 vCPUs (Intel Xeon), summing to 33 min.", "Our DFT code, r²SCAN+U+rVV10 single point with band energies, 2 runs (18 atoms, 192 k-points, spin-polarised): 82 s (bands at 41 k-points) and 99 s (bands at 154 k-points) on 16 vCPUs (Intel Xeon).", "Our DFT code, r²SCAN+U+rVV10 single point with density of states (18 atoms, 45 k-points, 360-point k-mesh for the density of states, spin-polarised): 56 s on 16 vCPUs (Intel Xeon).", "Our DFT code, r²SCAN+U+rVV10+SOC single point with density of states (18 atoms, 45 k-points, 360-point k-mesh for the density of states): 18 min on 16 vCPUs (Intel Xeon).", "Together these used 24 vCPU-hours."]}}